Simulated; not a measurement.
{"formula": "Sc8GeAs3Se4", "space_group": "R-3m", "property": "electric field gradients and quadrupole couplings", "method": {"name": "r²SCAN", "program": "dft", "known_error": "In our tests on 74 crystals, 83 quadrupole couplings of various elements lay typically 10% from the measured ones, and within 25% four times in five, though small ones can be far off."}, "notes": ["The gradients are for atoms at rest. Vzz is the tensor's principal value of largest size. A coupling is the size of eQVzz/h, for the isotope's tabulated quadrupole moment Q (Stone, IAEA, INDC(NDS)-0833, 2021). A site's number counts its element's sites in the structure's order."], "caution": "Some of these results are doubtful; see the notes after them.", "structure": {"cell": {"a": 7.736, "c": 19.063}, "sites": [["Sc", "6c", 0, 0, 0.2548], ["Sc", "18h", 0.1653, 0.8347, 0.0786], ["Ge", "3a", 0, 0, 0], ["As", "9e", 0.5, 0, 0], ["Se", "3b", 0, 0, 0.5], ["Se", "9d", 0.5, 0, 0.5]], "relaxed_in": "r²SCAN", "starting_structure": "a calculated one from the Alexandria database"}, "values": {"sites": {"Sc1": {"Vzz_1e21_V_per_m2": 0.2, "asymmetry": 0.0, "isotope": "45Sc", "quadrupole_coupling_size_MHz": 1.09, "highest_NQR_line_MHz": 0.233}, "Sc2": {"Vzz_1e21_V_per_m2": -0.72, "asymmetry": 0.24, "isotope": "45Sc", "quadrupole_coupling_size_MHz": 3.85, "highest_NQR_line_MHz": 0.82}, "Ge": {"Vzz_1e21_V_per_m2": 0.03}, "As": {"Vzz_1e21_V_per_m2": 0.36, "asymmetry": 0.12, "Vzz_axis": "along c", "isotope": "75As", "quadrupole_coupling_size_MHz": 2.72, "highest_NQR_line_MHz": 1.36}, "Se1": {"Vzz_1e21_V_per_m2": -0.25, "asymmetry": 0.0}, "Se2": {"Vzz_1e21_V_per_m2": 0.63, "asymmetry": 0.72}}}, "ground_state": {"method": "r²SCAN", "program": "dft", "energy_above_hull_meV_per_atom": 1, "magnetic_order": "none"}, "notes_on_the_results": {"notes": ["Among the atoms of As, Vzz lies along 3 different directions.", "By Löwdin's projections, As's p orbital along the axis of Vzz holds 1.41 electrons, and the two across it 1.38 each on average. These counts move charge from anions to cations, so they compare only between sites with like neighbours, and to about 0.03 electron. In our tests an imbalance of under 0.2 electron followed the gradient poorly.", "At Sc1, Sc2, Ge, Se1 and Se2, a coarser mesh of k-points may change the gradient by up to a quarter, or by 0.04 × 10²¹ V/m² where it is small.", "At Ge the asymmetry comes out as 0.00, and 73Ge's coupling and highest NQR line as 0.135 and 0.023 MHz. Only Vzz is given as a value, and it shows only that the gradient is near zero, since in a metal so small a one may be mostly the k-mesh's noise."]}, "run_times": {"this_property": ["r²SCAN single point with electric field gradients, 2 runs (16 atoms): 14 s (7×7×7 k-mesh) and 20 s (9×9×9 k-mesh) on 16 vCPUs (AMD EPYC).", "r²SCAN single point (16 atoms, 9×9×9 k-mesh): 30 s on 16 vCPUs (AMD EPYC).", "Together these used 17 vCPU-minutes."]}}